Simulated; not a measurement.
{"formula": "Ti3N2", "space_group": "R-3m", "property": "band gap", "method": {"name": "HSE06, without phonons or spin–orbit coupling", "program": "dft", "known_error": "In our tests HSE06 closed several narrow gaps, of up to 0.3 eV, and an optical one of 0.75 eV. A zero can also be false where the real crystal has a lower symmetry."}, "notes": ["The calculation keeps the crystal's symmetry, so it could miss a gap that needs orbitals or charges to order, or atoms to pair."], "values": {"band_gap_eV": 0.0}, "structure": {"cell": {"a": 2.997, "c": 21.503}, "sites": [["Ti", "3a", 0, 0, 0], ["Ti", "6c", 0, 0, 0.2221], ["N", "6c", 0, 0, 0.391]], "relaxed_in": "r²SCAN", "starting_structure": "a guess, made by putting other elements into another crystal's structure, and relaxing or resizing it with learned potentials"}, "ground_state": {"method": "r²SCAN", "program": "dft", "energy_above_hull_meV_per_atom": 10, "band_gap_eV": 0.0, "magnetic_order": "none"}, "run_times": {"this_property": ["HSE06 single point with band energies (5 atoms, 432 k-points, bands at 8 k-points): 66 s on 16 vCPUs (AMD EPYC).", "HSE06 single point (5 atoms, 432 k-points): 18 s on 16 vCPUs (AMD EPYC).", "Together these used 22 vCPU-minutes."]}}